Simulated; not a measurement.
{"formula": "Ag2ZnGeS4", "space_group": "I-4", "property": "surface energy and band edges", "of": {"face": "(1 1 0)", "termination": "half a plane of AgZn, with S at 0.20 Å beneath it as cut"}, "method": {"name": "r²SCAN on a slab, with HSE06 for the band edges that are marked so", "program": "dft", "known_error": "In our tests on ten faces, ionisation energies were on average 0.4 eV off in HSE06 and 0.8 in r²SCAN, and up to 1.1 and 1.7 too low (MgO), and seven faces' affinities 0.3 and 0.4 eV off on average, and up to 0.9 and 1.2; the surface energy is untested."}, "notes": ["The cut leaves half of one plane on each side, and a face that ends in a whole plane can have very different values.", "The cut breaks 9.5 Ag–S (2.54 to 2.57 Å) and 4.7 Zn–S (2.33 Å) bonds per nm², for the two new faces together.", "The slab is bare and stoichiometric. A learned potential (PET-OMat) chose its cut and starting positions, from which r²SCAN relaxed it, with its middle held. A reconstruction may have been missed.", "The remaining notes are on the crystal's structure and ground state.", "r²SCAN puts Cu's and Ag's filled d levels too high, so such a compound's gap is typically 0.6 to 1.1 eV too narrow, and can close."], "caution": "Some of these results are doubtful; see the notes after them.", "values": {"surface_energy_J_per_m2": 0.56, "ionisation_energy_eV": 5.93, "electron_affinity_eV": 4.47, "ionisation_energy_hse06_eV": 6.38, "electron_affinity_hse06_eV": 4.22, "gap_at_face_eV": 1.45, "tensile_surface_stress_averaged_over_directions_N_per_m": 0.0, "outer_atoms_move_out_from_slab_middle_A": {"Zn": -1.0, "Ag": -0.7}}, "structure": {"cell": {"a": 5.743, "c": 10.414}, "sites": [["Ag", "2a", 0, 0, 0], ["Ag", "2c", 0, 0.5, 0.25], ["Zn", "2b", 0, 0, 0.5], ["Ge", "2d", 0, 0.5, 0.75], ["S", "8g", 0.2101, 0.2598, 0.6275]], "relaxed_in": "r²SCAN", "starting_structure": "a calculated one from the Materials Project", "slab": {"atoms": 80, "thickness_A": 20.3, "surface_cell": {"a": 8.12, "b": 10.41, "gamma": 90.0}}}, "ground_state": {"method": "r²SCAN", "program": "dft", "energy_above_hull_meV_per_atom": 0, "magnetic_order": "none"}, "notes_on_the_results": {"notes": ["Relaxing moves Ag atoms by up to 1.2 Å, so the values are of a face that has rearranged, and may no longer end as it was cut.", "Another cut of this face, which the learned potential puts about as low or lower, wasn't calculated to the end or failed a check."]}, "run_times": {"this_property": ["The learned potential PET-OMat, first guess at the structure, which DFT may not use (8 atoms): 10 s on 4 vCPUs (AMD EPYC).", "The learned potential PET-OMat, screening and relaxations of candidate slabs, 5 runs (at most 128 atoms): from 43 s (1 face) to 7.5 min (14 faces) on 16 vCPUs, summing to 13 min.", "r²SCAN single point, 27 runs: from 16 s (48 atoms, 4 k-points, cell with vacuum) to 8.3 min (96 atoms, 35 k-points, cell with vacuum) on 16 vCPUs, summing to 42 min.", "r²SCAN single point, 10 runs: from 9 s (8 atoms, 96 k-points) to 28 s (32 atoms, 4 k-points, cell with vacuum) on 4 vCPUs (AMD EPYC), summing to 2.3 min.", "r²SCAN relaxation in a fixed cell, 4 runs (cell with vacuum): from 34 s (32 atoms, 6 k-points, 7 steps) to 92 s (80 atoms, 4 k-points, 7 steps) on 16 vCPUs (AMD EPYC), summing to 3.4 min.", "r²SCAN single point with band energies, 2 runs (cell with vacuum): 96 s (48 atoms, 12 k-points, bands at 20 k-points) and 1.9 min (80 atoms, 6 k-points, bands at 14 k-points) on 16 vCPUs (AMD EPYC).", "r²SCAN single point with band energies, 2 runs (8 atoms, bands at 1 k-point): 6 s (4×4×4 k-mesh) and 8 s (5×5×5 k-mesh) on 4 vCPUs (AMD EPYC).", "HSE06 single point with band energies (8 atoms, 5×5×5 k-mesh, bands at 2 k-points): 30 s on 16 vCPUs (AMD EPYC).", "HSE06 single point, 2 runs (4 k-points, cell with vacuum): 7.1 min (32 atoms) and 60 min (48 atoms) on 16 vCPUs.", "Together these used 35 vCPU-hours.", "These runs were for 9 cuts of its faces together."]}}